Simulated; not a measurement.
{"material": "amorphous SiO₂/largely crystalline HfO₂ with an oxide layer of 75% Sc and 25% P", "family": "dipole layers between amorphous silica and largely crystalline hafnia", "design": {"dopant": "P", "codopant": "Sc", "share": 75}, "added_cations_1e14_per_cm2": {"P": 1.81, "Sc": 5.44}, "method": "Learned potentials made this structure. NEP89 quenched the two films, and PET-MAD relaxed them, and then, with every mass set to 25 u, melted the middle of the stack at 5000 K, held it at 3200 K for 4.5 ps, cooled it to 1400 K in 9 ps and then to 100 K, and relaxed it. r²SCAN at 500 eV (PAW, Γ point, dipole correction) then relaxed it for up to 12 steps, towards 0.12 eV/Å. Atoms tagged 0 stayed where the potentials put them, and those tagged 2 moved as one body. The undoped stacks' and crystalline oxides' values were calculated beforehand in the DFT code, with the same PAW files. A threshold shift is the vacuum step of a blank, which is the same stack with a layer of HfO₂, less this stack's. In trials with P alone, no chain of bonds joined the silica to the hafnia in 3 of 16 cells. The shift of such a cell is that of two separate faces with the oxide between them, and not of a bonded gate stack.", "check_against_measurements": "This method missed its check: for six elements, differences between mean shifts were 0.32 V off, where 0.25 was allowed and predicting no change gives 0.44. That supports a large change's direction, and not its size. The other quantities are unchecked. No measured shift was compared for P. Measured with Sc alone, in other stacks: −0.05 V for a whole film of its oxide, with fixed charge taken out (Adachi et al., ECS Transactions 11(4), 157, 2007).", "limits": "There is no silicon channel, gate metal or fixed charge, and the layer was put at the interface by hand. The potentials have no explicit long-range electrostatics. PET-MAD's energies favour large dipoles more than r²SCAN's do, so it probably exaggerates differences between layers. The slab's free faces can set its gap. The melt's height is fixed by an assumed volume for each oxide, which the added thickness mostly repeats.", "note": "This is one small glass. Its step scatters from glass to glass by 0.6 to 1.2 V, depending on the layer, so only the mean of many is a prediction. A state's shares are as the DFT code divides it among the atoms, and another division would give other shares.", "zero_of_the_shifts": "The blank only adds HfO₂ to HfO₂, which should shift nothing, yet its vacuum step lies 0.26 ± 0.05 V from that of the stack with no layer, for an unknown cause. So the zero of these shifts is unsure by about that much, and those from the blank were mostly more negative than the measured ones. This layer's mean shift is negative from the blank and positive from the stack with no layer, so the calculation doesn't show which way it moves a threshold.", "threshold_shift_of_all_cells_V": {"mean": -0.219, "standard_error": 0.077, "cells": 128, "mean_from_the_stack_with_no_layer": 0.046}, "r2SCAN": {"vacuum_step_hafnia_less_silica_eV": -1.444, "slab_gap_eV": 3.96, "highest_filled_state_shares": {"Si": 0.01, "O": 0.94, "Hf": 0.02, "Sc": 0.02, "P": 0.0}, "lowest_empty_state_shares": {"Si": 0.0, "O": 0.4, "Hf": 0.6, "Sc": 0.0, "P": 0.0}, "threshold_shift_V": 0.482, "largest_force_left_eV_per_angstrom": 0.103, "dopants": {"P": {"effective_coordination_number": 3.98, "oxygen_bond_angstrom": 1.538, "share_of_its_oxygens_on_Si": 0.25, "share_of_its_oxygens_on_Hf": 0.38}, "Sc": {"effective_coordination_number": 4.56, "oxygen_bond_angstrom": 2.066, "share_of_its_oxygens_on_Si": 0.21, "share_of_its_oxygens_on_Hf": 0.58}}, "Si_O_Si_bridges": 45, "oxygens_on_one_Si": 6, "O_O_bonds": 0}, "structure_from_the_learned_potentials": {"cell_angstrom": [10.5, 10.5, 29.0], "elements": "Si O Si O O Si Si O Si O O O O Si O Si O O O O Si O Si O O Si Si Si O O O O Si O O Si O O O Si O O O Si O Si O O O O O O O Si Si O O O O O O O Si Si Si O Si O O Si O O Hf Hf Hf Hf Hf O O O Hf Hf O Hf Hf O O O O O O Hf O O O O O O Hf Hf O Hf O O O O O O Hf O O O Hf O Hf O Hf Hf O O O O O Hf O Hf O O O O O Hf Hf O Hf Hf O O O O O O O O Sc O O O O O O Sc Sc Sc Sc O O O O O Sc O O O P P", "tags": "1111001010010000000001011110000101010010101000101011001100011111111100112221222221112211211212121111121211121212221211212212121212211221211121221111111111111111111111", "positions_angstrom": [[6.817, 4.741, 9.104], [5.857, 2.429, 12.204], [2.804, 0.256, 11.541], [3.592, 7.158, 11.69], [0.617, 8.298, 5.782], [5.634, 7.336, 8.463], [3.895, 4.054, 10.096], [6.863, 6.361, 8.913], [0.282, 9.316, 11.88], [8.092, 10.269, 7.859], [0.619, 5.64, 5.918], [5.149, 7.976, 9.823], [3.835, 1.949, 5.292], [0.667, 4.243, 6.748], [4.625, 6.351, 7.637], [8.202, 0.136, 6.264], [4.425, 3.103, 7.534], [7.179, 9.641, 5.452], [0.771, 4.534, 8.347], [8.822, 2.155, 8.493], [4.677, 1.736, 8.372], [5.278, 4.523, 9.472], [8.435, 2.931, 7.126], [2.612, 8.528, 9.552], [9.297, 2.087, 14.786], [3.34, 5.818, 12.565], [4.71, 1.794, 13.23], [1.352, 7.004, 6.378], [7.817, 1.752, 6.141], [5.42, 7.312, 5.291], [9.778, 3.491, 6.426], [0.182, 9.121, 10.271], [3.579, 0.453, 5.935], [8.538, 2.487, 12.019], [2.006, 3.444, 6.316], [3.829, 8.339, 10.624], [9.753, 10.49, 5.784], [1.272, 7.04, 8.012], [3.882, 5.92, 14.085], [5.799, 8.831, 5.857], [5.076, 0.53, 14.135], [2.869, 7.014, 5.83], [3.347, 1.527, 12.341], [7.788, 0.97, 8.907], [6.238, 1.427, 8.696], [0.658, 9.84, 6.28], [7.451, 4.121, 10.475], [2.009, 0.063, 5.726], [0.653, 6.177, 10.518], [0.725, 9.852, 7.889], [7.902, 0.498, 10.473], [9.804, 0.047, 12.201], [3.978, 0.544, 7.513], [3.627, 3.347, 6.138], [0.317, 6.293, 12.125], [2.032, 0.464, 10.084], [5.976, 8.555, 7.45], [4.214, 4.76, 5.539], [7.401, 4.099, 7.649], [1.723, 5.897, 12.952], [0.002, 7.864, 12.516], [3.914, 2.41, 9.749], [7.175, 3.449, 11.972], [1.396, 5.798, 9.132], [8.469, 0.885, 11.955], [3.756, 4.478, 11.701], [1.402, 9.626, 9.347], [9.715, 5.367, 12.732], [4.566, 9.791, 5.374], [4.319, 6.324, 6.034], [1.734, 9.85, 12.393], [2.84, 5.138, 9.46], [6.861, 4.397, 22.177], [9.448, 2.644, 23.276], [4.198, 9.646, 23.269], [2.548, 4.637, 18.282], [9.451, 9.644, 23.273], [8.302, 0.898, 23.701], [5.452, 6.145, 21.693], [2.73, 6.146, 21.888], [1.614, 4.397, 22.18], [5.283, 6.016, 19.592], [3.805, 8.67, 19.286], [0.104, 2.562, 19.494], [9.448, 6.143, 23.275], [5.492, 4.4, 23.652], [9.384, 4.278, 19.316], [1.366, 4.404, 20.023], [0.242, 7.899, 23.642], [3.435, 6.405, 16.732], [3.376, 6.276, 19.249], [1.615, 7.897, 22.172], [1.397, 0.866, 16.133], [8.3, 4.397, 23.704], [9.224, 9.525, 17.81], [0.241, 4.392, 23.65], [0.414, 4.47, 15.274], [1.371, 9.602, 18.049], [2.525, 7.8, 18.004], [2.704, 0.745, 17.749], [6.722, 0.891, 20.042], [6.864, 7.892, 22.174], [3.738, 9.755, 16.925], [2.728, 2.649, 21.892], [9.18, 7.995, 19.913], [1.376, 0.859, 19.97], [4.234, 1.055, 19.222], [0.203, 2.639, 21.694], [5.562, 2.611, 19.576], [7.982, 6.143, 21.882], [6.446, 7.871, 19.976], [5.449, 2.655, 21.693], [6.865, 0.897, 22.174], [2.727, 9.648, 21.881], [0.025, 9.638, 19.603], [5.491, 0.898, 23.641], [8.036, 0.895, 18.16], [5.284, 9.798, 19.586], [8.302, 7.89, 23.701], [9.588, 2.183, 17.619], [7.977, 2.649, 21.887], [3.051, 7.901, 23.699], [9.324, 0.864, 19.738], [4.198, 2.648, 23.278], [1.232, 7.853, 19.936], [1.612, 0.897, 22.174], [9.462, 10.074, 14.95], [3.051, 0.895, 23.7], [1.607, 2.738, 18.064], [0.2, 9.648, 21.688], [5.492, 7.897, 23.645], [7.845, 7.985, 18.413], [7.856, 4.602, 17.869], [3.051, 4.4, 23.709], [4.2, 6.147, 23.278], [10.374, 6.161, 19.542], [5.45, 9.643, 21.686], [6.412, 6.219, 17.907], [6.955, 2.656, 18.129], [6.601, 4.461, 20.058], [0.207, 6.142, 21.695], [4.332, 4.054, 18.993], [0.242, 0.892, 23.648], [7.974, 9.644, 21.892], [0.46, 2.662, 16.178], [7.729, 0.56, 13.437], [6.594, 9.734, 18.007], [1.356, 7.825, 15.951], [5.85, 8.112, 15.599], [7.474, 0.706, 15.95], [4.158, 2.964, 14.299], [8.983, 4.274, 14.23], [5.151, 6.316, 15.697], [5.441, 9.985, 15.811], [0.429, 9.538, 16.18], [7.227, 4.394, 13.24], [4.085, 9.775, 11.309], [4.176, 1.958, 16.652], [2.789, 3.951, 16.158], [8.966, 6.392, 18.01], [1.856, 5.928, 15.269], [5.289, 4.214, 16.151], [8.196, 4.581, 16.028], [1.144, 6.083, 17.962], [4.164, 3.255, 15.825], [8.507, 0.747, 14.795]]}, "structure_after_r2SCAN": {"cell_angstrom": [10.5, 10.5, 29.0], "elements": "Si O Si O O Si Si O Si O O O O Si O Si O O O O Si O Si O O Si Si Si O O O O Si O O Si O O O Si O O O Si O Si O O O O O O O Si Si O O O O O O O Si Si Si O Si O O Si O O Hf Hf Hf Hf Hf O O O Hf Hf O Hf Hf O O O O O O Hf O O O O O O Hf Hf O Hf O O O O O O Hf O O O Hf O Hf O Hf Hf O O O O O Hf O Hf O O O O O Hf Hf O Hf Hf O O O O O O O O Sc O O O O O O Sc Sc Sc Sc O O O O O Sc O O O P P", "tags": "1111001010010000000001011110000101010010101000101011001100011111111100112221222221112211211212121111121211121212221211212212121212211221211121221111111111111111111111", "positions_angstrom": [[6.832, 4.748, 9.078], [5.939, 2.374, 11.992], [2.825, 0.258, 11.511], [3.538, 7.172, 11.563], [0.617, 8.298, 5.782], [5.634, 7.336, 8.463], [3.898, 4.039, 10.033], [6.863, 6.361, 8.913], [0.354, 9.32, 11.844], [8.092, 10.269, 7.859], [0.619, 5.64, 5.918], [5.225, 7.996, 9.835], [3.835, 1.949, 5.292], [0.667, 4.243, 6.748], [4.625, 6.351, 7.637], [8.202, 0.136, 6.264], [4.425, 3.103, 7.534], [7.179, 9.641, 5.452], [0.771, 4.534, 8.347], [8.822, 2.155, 8.493], [4.677, 1.736, 8.372], [5.31, 4.489, 9.473], [8.435, 2.931, 7.126], [2.724, 8.593, 9.407], [9.464, 1.949, 14.533], [3.35, 5.829, 12.437], [4.826, 1.746, 13.052], [1.352, 7.004, 6.378], [7.817, 1.752, 6.141], [5.42, 7.312, 5.291], [9.778, 3.491, 6.426], [0.292, 9.03, 10.253], [3.579, 0.453, 5.935], [8.622, 2.506, 11.94], [2.006, 3.444, 6.316], [3.866, 8.372, 10.55], [9.753, 10.49, 5.784], [1.272, 7.04, 8.012], [3.966, 5.903, 13.916], [5.799, 8.831, 5.857], [5.209, 0.467, 13.912], [2.869, 7.014, 5.83], [3.388, 1.538, 12.276], [7.788, 0.97, 8.907], [6.238, 1.427, 8.696], [0.658, 9.84, 6.28], [7.528, 4.123, 10.4], [2.009, 0.063, 5.726], [0.724, 6.22, 10.48], [0.725, 9.852, 7.889], [7.917, 0.469, 10.437], [9.966, 0.15, 12.028], [3.978, 0.544, 7.513], [3.627, 3.347, 6.138], [0.346, 6.335, 12.063], [2.02, 0.466, 10.081], [5.976, 8.555, 7.45], [4.214, 4.76, 5.539], [7.401, 4.099, 7.649], [1.746, 5.908, 12.874], [0.024, 7.89, 12.51], [3.899, 2.394, 9.726], [7.22, 3.433, 11.861], [1.425, 5.795, 9.099], [8.574, 0.901, 11.841], [3.733, 4.468, 11.621], [1.451, 9.623, 9.31], [9.718, 5.382, 12.56], [4.566, 9.791, 5.374], [4.319, 6.324, 6.034], [1.802, 9.827, 12.396], [2.877, 5.13, 9.369], [6.986, 4.305, 21.801], [9.573, 2.552, 22.899], [4.323, 9.554, 22.892], [2.689, 4.541, 17.987], [9.575, 9.551, 22.897], [8.426, 0.805, 23.325], [5.576, 6.053, 21.316], [2.855, 6.054, 21.512], [1.739, 4.305, 21.803], [5.396, 5.947, 19.232], [3.947, 8.528, 19.017], [0.235, 2.462, 19.139], [9.572, 6.05, 22.899], [5.617, 4.308, 23.276], [9.509, 4.172, 18.96], [1.475, 4.302, 19.67], [0.366, 7.807, 23.265], [3.624, 6.338, 16.5], [3.469, 6.161, 18.979], [1.739, 7.805, 21.796], [1.601, 0.764, 15.798], [8.425, 4.305, 23.327], [9.369, 9.441, 17.483], [0.366, 4.3, 23.273], [0.561, 4.325, 14.971], [1.517, 9.518, 17.716], [2.66, 7.707, 17.72], [2.826, 0.677, 17.49], [6.86, 0.79, 19.676], [6.988, 7.8, 21.797], [3.941, 9.714, 16.708], [2.852, 2.557, 21.516], [9.309, 7.889, 19.546], [1.534, 0.766, 19.584], [4.36, 0.962, 18.948], [0.328, 2.547, 21.317], [5.69, 2.512, 19.205], [8.107, 6.051, 21.505], [6.593, 7.782, 19.614], [5.573, 2.563, 21.316], [6.989, 0.805, 21.798], [2.852, 9.555, 21.504], [0.14, 9.536, 19.238], [5.615, 0.806, 23.264], [8.182, 0.794, 17.867], [5.408, 9.698, 19.211], [8.426, 7.798, 23.325], [9.764, 2.022, 17.306], [8.102, 2.556, 21.511], [3.176, 7.808, 23.322], [9.468, 0.761, 19.447], [4.323, 2.556, 22.902], [1.353, 7.744, 19.559], [1.737, 0.804, 21.798], [9.582, 9.939, 14.672], [3.176, 0.803, 23.323], [1.752, 2.642, 17.724], [0.325, 9.556, 21.312], [5.616, 7.805, 23.268], [7.974, 7.888, 18.042], [7.948, 4.511, 17.567], [3.175, 4.308, 23.333], [4.324, 6.055, 22.901], [10.494, 6.056, 19.161], [5.575, 9.55, 21.309], [6.53, 6.169, 17.542], [7.115, 2.553, 17.802], [6.735, 4.39, 19.677], [0.332, 6.05, 21.318], [4.474, 3.977, 18.678], [0.366, 0.8, 23.271], [8.099, 9.552, 21.515], [0.625, 2.544, 15.854], [7.82, 0.473, 13.254], [6.732, 9.637, 17.654], [1.554, 7.76, 15.684], [6.054, 8.034, 15.325], [7.633, 0.62, 15.72], [4.399, 2.951, 14.102], [9.111, 4.135, 13.97], [5.333, 6.252, 15.454], [5.615, 9.89, 15.563], [0.624, 9.463, 15.849], [7.255, 4.345, 13.147], [4.11, 9.796, 11.257], [4.348, 1.93, 16.448], [2.975, 3.906, 15.891], [9.087, 6.288, 17.658], [1.986, 5.836, 15.094], [5.478, 4.172, 15.968], [8.364, 4.421, 15.758], [1.274, 5.956, 17.576], [4.36, 3.218, 15.617], [8.655, 0.633, 14.572]]}, "run_times": ["melt and quench of 2 cells with the learned potential PET-MAD, 64 runs (166 atoms): 2,189 to 5,757 s each on 4 vCPUs (AMD EPYC, Intel Xeon).", "r²SCAN relaxation, 128 runs (166 atoms): 149 to 872 s each on 16 vCPUs (AMD EPYC, Intel Xeon).", "HSE06 single point, 4 runs (166 atoms): 520 to 951 s each on 16 vCPUs (AMD EPYC, Intel Xeon)."]}